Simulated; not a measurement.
{"formula": "Zr5Pt1.5Sb1.5", "space_group": "P6_3/mcm", "property": "random alloy", "of": {"alloy": "Zr5(Pt1-xSbx)3", "x": 0.5}, "method": {"name": "r²SCAN on a special quasirandom cell of 64 atoms, at 0 K and without the entropy of mixing", "program": "The DFT code, and icet 4.0 for the arrangement", "known_error": "We have no test on such alloys, and in our tests on eight alloys of two metals, the mixing energy missed the measured or fitted one by 17 meV per atom on average, and by 48 in Cu–Au."}, "notes": ["The distances are means over each shared site's 11 nearest atoms.", "The formation energy is relative to ω-Zr (lower in r²SCAN than its usual form), fcc Pt and rhombohedral Sb."], "values": {"mixing_energy_meV_per_atom": 13.5, "interaction_parameter_eV_per_shared_site": 0.144, "formation_energy_eV_per_atom": -0.824, "net_spin_moment_μB_per_atom": 0.0, "density_g_per_cm3": 9.08, "volume_Å3_per_atom": 21.29, "volume_above_vegards_law_percent": 0.4, "mean_nearest_neighbour_distances_Å": {"Zr–Pt": 2.93, "Zr–Sb": 2.99, "Pt–Pt": 3.15, "Pt–Sb": 3.46, "Sb–Sb": 3.44}}, "structure": {"cell": {"a": 8.346, "c": 5.648}, "sites": [["Zr", "4d", "1/3", "2/3", 0], ["Zr", "6g", 0.2473, 0, 0.25], [{"Pt": 0.5, "Sb": 0.5}, "6g", 0.6122, 0, 0.25]], "relaxed_in": "r²SCAN", "starting_structure": "one between the relaxed Zr5Pt3 and Zr5Sb3, both begun in the structure of Zr5Pt3, which is a calculated one from the Materials Project"}, "ground_state": {"method": "r²SCAN", "program": "dft", "energy_above_hull_meV_per_atom": 80}, "notes_on_the_results": {"notes": ["Among measured and predicted phases the hull is of Zr6PtSb2 (P-62m), ZrPt (Cmcm) and Zr10Sb7 (P-31m), and lies 66 meV per atom below the end members in this structure, from which the mixing energy is taken.", "The mixing energy takes the end members on the cell's own k-points, and would be 13.8 meV per atom with them on their usual meshes. In our tests on small cells of metals, the k-points left errors of up to 4 meV per atom in the mixing energy.", "The cell's spins were started in the ferromagnetic order that was found for Zr5Sb3. No other start was tried, so a lower state may exist, and a real alloy's spins may be disordered. The mixing energy is taken from each end member's own lowest state, which for Zr5Pt3 has no moments.", "The cell ended with next to no moment.", "The structure is the supercell's average, in Zr5Pt3's symmetry, and the atoms lie up to 0.24 Å from its sites. A learned potential took the relaxation's first steps, and DFT finished it."]}, "run_times": {"this_property": ["r²SCAN single point, 11 runs (16 atoms): from 12 s (175 k-points, light settings) to 61 s (175 k-points, spin-polarised, light settings) on 4 vCPUs, summing to 4.9 min.", "r²SCAN single point, 7 runs (spin-polarised, light settings): from 15 s (16 atoms, 175 k-points) to 1.9 min (32 atoms, 100 k-points) on 16 vCPUs (AMD EPYC), summing to 3.8 min.", "r²SCAN relaxation, 2 runs (16 atoms): 13 s (175 k-points, 6 steps) and 17 s (324 k-points, 4 steps) on 16 vCPUs (AMD EPYC).", "r²SCAN single point with band energies (16 atoms, 200 k-points, bands at 78 k-points): 12 s on 16 vCPUs (AMD EPYC).", "r²SCAN single point with density of states (16 atoms, 96 k-points, 768-point k-mesh for the density of states): 9 s on 16 vCPUs (AMD EPYC).", "r²SCAN+SOC single point with density of states (16 atoms, 96 k-points, 768-point k-mesh for the density of states): 45 s on 16 vCPUs (AMD EPYC).", "The learned potential PET-MAD, first guess at the structure, which DFT may not use (16 atoms): 9 s on 4 vCPUs (AMD EPYC).", "r²SCAN single point, 5 runs (16 atoms): from 14 s (150 k-points, light settings) to 92 s (150 k-points, spin-polarised, light settings) on 4 vCPUs (AMD EPYC), summing to 4.0 min.", "r²SCAN single point, 15 runs: from 11 s (16 atoms, 6×6×6 k-mesh, spin-polarised, light settings) to 4.1 min (64 atoms, 75 k-points) on 16 vCPUs (AMD EPYC), summing to 12 min.", "r²SCAN relaxation, 3 runs (spin-polarised): from 26 s (16 atoms, 175 k-points, 4 steps) to 13 min (64 atoms, 36 k-points, 6 steps) on 16 vCPUs (AMD EPYC), summing to 26 min.", "r²SCAN single point with band energies (16 atoms, 324 k-points, bands at 78 k-points, spin-polarised): 40 s on 16 vCPUs (AMD EPYC).", "The learned potential PET-OMat, relaxations of the shaken end members, with the choice of their supercell (64 atoms): 23 s on 4 vCPUs (Intel Xeon).", "icet and the learned potential PET-OMat, search for a special quasirandom structure, and its relaxation to start DFT from (64 atoms): 42 s on 4 vCPUs (AMD EPYC).", "Together these used 12 vCPU-hours.", "Of these, the runs added for a random alloy's supercell (methods run: r²SCAN, a learned potential) used 12 vCPU-hours.", "A calculation may also rest on runs that weren't added for it.", "Its runs, timed or not, include those on its pure end members."]}}